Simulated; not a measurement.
{"material": "amorphous Si₆₉Al₃₁ oxide", "nominal_atomic_percent": {"Al": 10.9, "O": 64.85, "Si": 24.25}, "how_its_cells_were_made": "The learned potential PET-MAD-S 1.6 cooled 6 melts of about 99 atoms (starting temperature 3900 to 4500 K) at 87 to 98 K/ps, with its pressure corrected to DFT's, to 45% of their starting temperature, and then to 300 K in a few ps. VASP, in r²SCAN+rVV10 without spin, then relaxed each glass's atoms and volume at 0 K. Springs kept the hot anions from pairing. So fast a quench leaves more disorder than a real glass has, and the composition may really crystallise or unmix.", "cell": "Number 5 of 6. One cell's values scatter about the glass's.", "atoms_in_the_cell": {"Al": 10, "O": 63, "Si": 24}, "structure": {"method": "A learned potential's quench, last relaxed in r²SCAN+rVV10 by our DFT code.", "cubic_cell_side_angstrom": 11.064, "positions_angstrom": {"Al": [[6.33, 7.24, 10.97], [1.08, 4.01, 4.21], [2.14, 7.28, 4.22], [10.79, 1.06, 8.56], [9.04, 10.1, 1.9], [5.54, 4.08, 7.87], [8.12, 8.26, 6.36], [11.06, 6.14, 2.84], [2.57, 5.59, 7.32], [9.71, 3.08, 10.05]], "O": [[1.09, 5.83, 4.24], [9.82, 9.17, 0.64], [6.69, 8.0, 9.52], [9.81, 8.61, 6.22], [7.07, 4.3, 7.15], [8.94, 1.53, 4.91], [6.63, 1.05, 5.78], [7.81, 6.67, 0.55], [6.41, 3.6, 1.05], [0.1, 2.92, 5.15], [1.35, 10.38, 2.02], [0.24, 7.34, 10.49], [9.44, 1.26, 9.79], [5.43, 9.18, 3.17], [6.91, 1.75, 10.39], [0.75, 9.86, 10.07], [10.62, 2.92, 8.44], [8.24, 3.94, 10.12], [3.44, 1.08, 2.28], [8.5, 0.48, 1.1], [0.13, 0.25, 5.14], [10.85, 5.43, 8.82], [1.38, 9.06, 4.34], [8.64, 3.65, 2.4], [6.18, 4.28, 3.58], [4.87, 2.62, 7.2], [10.5, 10.67, 7.7], [2.54, 0.41, 4.5], [1.33, 4.46, 6.91], [7.26, 8.37, 4.91], [10.19, 9.75, 3.14], [2.23, 6.33, 8.83], [2.16, 9.89, 6.54], [2.87, 6.74, 5.87], [6.89, 1.9, 3.18], [3.2, 9.95, 8.84], [7.63, 10.67, 3.71], [0.86, 7.65, 2.48], [5.46, 6.39, 5.18], [6.8, 6.63, 2.95], [0.07, 4.35, 2.66], [9.68, 4.66, 6.67], [4.46, 8.41, 6.94], [5.08, 7.5, 1.0], [9.45, 6.6, 2.66], [10.5, 3.07, 0.5], [10.56, 1.81, 2.88], [4.4, 5.56, 7.37], [5.66, 4.07, 9.61], [1.42, 0.97, 8.85], [3.51, 7.46, 3.2], [7.56, 9.46, 7.5], [4.52, 1.86, 4.71], [7.59, 10.36, 10.03], [4.47, 0.02, 6.76], [7.98, 5.49, 4.99], [2.46, 3.09, 3.75], [0.49, 8.0, 8.0], [2.68, 0.31, 11.01], [7.84, 8.74, 2.26], [8.04, 6.76, 7.23], [9.47, 8.78, 9.13], [3.66, 9.54, 1.46]], "Si": [[8.08, 7.06, 2.06], [5.09, 1.42, 6.17], [2.04, 10.8, 9.65], [3.62, 9.83, 7.28], [7.03, 3.36, 2.52], [7.71, 9.12, 9.03], [7.49, 1.07, 4.42], [6.95, 9.2, 3.62], [4.47, 6.9, 6.32], [6.78, 3.38, 10.54], [10.15, 3.16, 2.04], [1.52, 10.51, 5.2], [3.23, 1.69, 3.78], [2.8, 10.89, 1.47], [10.5, 1.6, 4.52], [0.71, 6.76, 9.05], [10.64, 8.82, 10.44], [6.59, 5.7, 4.23], [8.18, 5.29, 6.6], [10.93, 4.33, 7.61], [4.41, 8.33, 2.21], [0.57, 9.22, 2.83], [10.39, 9.08, 7.61], [8.09, 0.69, 10.63]]}}, "density": {"method": "The volume that VASP's r²SCAN+rVV10 gave after the learned potential's quench.", "known_error": "It was 4% from the measured density (root mean square) in 45 oxide glasses and dense films.", "g_per_cm3": 2.39}, "thermal_conductivity": {"method": "Calculated by the harmonic theory of Allen and Feldman, in r²SCAN+rVV10 without spin, by our plane-wave PAW DFT code. That relaxed the cell's atoms again at its volume, to 0.003 eV/Å, and found its force constants by perturbation theory, at 500 eV and Γ. They were interpolated to 4×4×4 wavevectors, with the long-ranged forces of the Born charges. A mode's diffusivity sums its couplings to the others by the heat flux, and we gave that sum's delta function a Gaussian's standard deviation of 1.5 meV, which is four spacings of the lower half of the modes. The modes have Bose–Einstein statistics, and the structure is frozen at every temperature. Anharmonicity, the long free paths of sound waves, any electrons' heat and a film's interfaces are left out.", "known_error": "It usually reads low, and it failed its check on films. For about 55 bulk oxide glasses at room temperature, it gave a median 0.8 of the measured value, and 0.65 to 1.1 for eight in ten. About a quarter of those were measured as diffusivities, which we multiplied by our own heat capacities. For 19 oxide and nitride films the median was 0.8 too, but that range was 0.5 to 1.6, and it predicted the changes between one laboratory's films no better than assuming none. In–Zn and In–Ga–Zn oxides read 0.45 to 0.75, and no oxide of Hf or Zr could be checked. Other temperatures are nearly unchecked, and the cold values can be much lower still, as Si₃N₄'s was at 100 K.", "at_300_k_w_per_m_k": 0.905, "along_x_y_and_z_at_300_k_w_per_m_k": [0.885, 0.988, 0.842], "by_temperature_w_per_m_k": {"100 K": 0.428, "150 K": 0.609, "200 K": 0.739, "250 K": 0.834, "300 K": 0.905, "400 K": 1.0, "500 K": 1.07, "600 K": 1.11}}, "dielectric_response": {"method": "Perturbation theory in r²SCAN+rVV10 by our DFT code, on a shifted 2×2×2 mesh, with the ions' part from the harmonic modes at Γ. One soft mode can dominate that part in a cell.", "known_error": "These weren't themselves checked against measurements. In 356 oxide cells both constants were a median 2% above those of a method in VASP, whose static constant erred by about 25% against measured oxides. That one was 1.6 to 1.8 times too high for five of nine films with much La or Zr, and only 0.4 to 0.6 of the four highest measured constants, those of Nb₂O₅, SrTa₂O₆, LaLuO₃ and a bismuth borate.", "electronic_dielectric_constant": 2.28, "static_dielectric_constant": 4.87, "mean_born_charges_e": {"Al": 2.67, "O": -1.63, "Si": 3.17}}, "run_times": ["r²SCAN+rVV10 relaxation, perturbation theory with a field and Allen–Feldman sums in our DFT code (97 atoms): 353 s on 16 vCPUs (AMD EPYC)."]}